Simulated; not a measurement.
{"formula": "Li2MnSiO4(CO3)", "space_group": "P2_1/m", "property": "band gap", "method": {"name": "HSE06, without phonons or spin–orbit coupling", "program": "dft", "known_error": "In our tests on 44 magnetic insulators of 3d metals, HSE06 missed the measured gap, mostly an edge of absorption, by 0.7 eV on average, and was usually too wide."}, "notes": ["Whether the gap is direct is judged in the zone of the magnetic cell, which is twice as large as the crystal's primitive cell and folds its bands.", "Excitations within a partly filled d shell can absorb light far below this gap.", "The remaining notes are on the crystal's structure and ground state.", "r²SCAN+U can choose the wrong magnetic order, or give one to a crystal that really has none."], "structure": {"cell": {"a": 4.969, "b": 6.242, "c": 8.229, "beta": 94.07}, "sites": [["Li", "4f", 0.227, 0.0077, 0.2572], ["Mn", "2e", 0.1964, 0.25, 0.8356], ["Si", "2e", 0.7174, 0.25, 0.077], ["C", "2e", 0.2735, 0.25, 0.5517], ["O", "2e", 0.0362, 0.25, 0.6083], ["O", "2e", 0.3152, 0.25, 0.4047], ["O", "2e", 0.3878, 0.25, 0.0416], ["O", "2e", 0.4666, 0.25, 0.669], ["O", "2e", 0.8433, 0.25, 0.8992], ["O", "4f", 0.1773, 0.5457, 0.8166]], "relaxed_in": "r²SCAN+U (U = 1.7 eV on Mn)", "starting_structure": "a calculated one from the Alexandria database"}, "values": {"band_gap_eV": 3.55, "gap_type": "direct", "least_direct_gap_eV": 3.55, "sizes_of_the_largest_moments_within_atomic_spheres_μB": {"Mn": 2.62}}, "ground_state": {"method": "r²SCAN+U", "program": "dft", "energy_above_hull_meV_per_atom": 73, "band_gap_eV": 2.34, "magnetic_order": "antiferromagnetic"}, "run_times": {"this_property": ["HSE06 single point with band energies (48 atoms, 3×3×3 k-mesh, bands at 8 k-points, spin-polarised): 43 s on 32 vCPUs (AMD EPYC)."]}}